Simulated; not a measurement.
{"formula": "TbCuW2O8", "space_group": "P-1", "property": "Bader charges", "method": {"name": "r²SCAN, with Bader's analysis of the density", "program": "our DFT code", "known_error": "In our tests on ten compounds of lanthanides with 4f in the core, our DFT code's charge on the lanthanide was 0.03 to 0.08 e higher than VASP's, and no other element's differed by more."}, "notes": ["Sites are numbered by element in the order of the structure's list, and are given only where an element's atoms differ by 0.05 e or more.", "A Bader charge is not an oxidation state: in a salt it's usually smaller, and in an alloy it also counts how the atoms share the space.", "Our own script averages the atoms' charges, and gives any maximum of the density on a bond between two like atoms of a non-metal or metalloid to those atoms.", "The values leave out spin–orbit coupling.", "The remaining notes are on the crystal's structure and ground state.", "Tb is calculated as trivalent, with its 4f electrons held in the core, so their moment and levels are left out. Its PAW file is pslibrary's, regenerated with an added f projector that was set by agreement with VASP.", "r²SCAN binds monovalent Cu in oxides too weakly against divalent Cu and the metal, by about 0.1 eV for each Cu atom in our test against measurement. So it makes Cu₂O unstable against CuO and Cu, though the real one is stable. Tb's filled 4f level can really lie above the anions' bands, and narrow the gap greatly.", "r²SCAN puts Cu's and Ag's filled d levels too high, so such a compound's gap is typically 0.8 to 1.5 eV too narrow, and can close.", "The ground state's values with spin–orbit coupling are our DFT code's without it, plus the changes that VASP finds in r²SCAN, since our DFT code can't add it with our PAW files that hold 4f electrons in the core."], "structure": {"cell": {"a": 6.981, "b": 7.255, "c": 7.339, "alpha": 114.51, "beta": 115.66, "gamma": 90.69}, "sites": [["Tb", "2i", 0.1757, 0.2849, 0.4507], ["Cu", "2i", 0.2732, 0.6851, 0.0642], ["W", "2i", 0.2526, 0.2962, 0.0196], ["W", "2i", 0.3513, 0.8914, 0.7034], ["O", "2i", 0.0311, 0.3073, 0.0862], ["O", "2i", 0.1345, 0.9833, 0.8007], ["O", "2i", 0.1712, 0.334, 0.7738], ["O", "2i", 0.1799, 0.6325, 0.5562], ["O", "2i", 0.2853, 0.9825, 0.5013], ["O", "2i", 0.3838, 0.1832, 0.2641], ["O", "2i", 0.4515, 0.5446, 0.2442], ["O", "2i", 0.4844, 0.8288, 0.0172]], "relaxed_in": "r²SCAN", "starting_structure": "a measured one from the Crystallography Open Database"}, "values": {"mean_charges_e": {"Tb": 2.32, "Cu": 0.86, "W": 3.04, "O": -1.16}, "charges_of_unlike_sites_e": {"W1": 3.0, "W2": 3.07, "O1": -1.12, "O2": -1.22, "O3": -1.1, "O4": -1.15, "O5": -1.05, "O6": -1.21, "O7": -1.14, "O8": -1.25}, "mean_basin_volumes_Å3": {"Tb": 13.6, "Cu": 12.8, "W": 9.1, "O": 13.0}}, "ground_state": {"method": "r²SCAN", "program": "our DFT code", "energy_above_hull_meV_per_atom": 22, "magnetic_order_without_4f_moments": "none"}, "run_times": {"this_property": ["Our DFT code, r²SCAN single point with Bader charges (24 atoms, 150 k-points): 24 s on 16 vCPUs (AMD EPYC)."]}}